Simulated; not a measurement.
{"formula": "Ba2LaTaO6", "space_group": "C2/m", "property": "point defect", "of": {"defect": "La on Ba's site"}, "method": {"name": "r²SCAN supercell at one k-point, searched from several starting structures in PBEsol, relaxed in VASP, given its energies by single points in our DFT code, corrected for its size, and set against HSE06's band edges", "program": "VASP 6.6.1 for the supercells' structures, with our DFT code for their energies, our DFT code for the band edges and the permittivity, and pydefect 0.10.1 for the correction", "known_error": "This sort of defect wasn't checked systematically, but donors' levels deeper than 0.1 eV were 0.4 eV from measured ones on average, and anion vacancies' 0.6 eV; formation energies were 0.5 eV off for Schottky and Frenkel pairs, nearly all in halides, and a like calculation of neutral oxygen vacancies was 0.8 eV off. All those tests but the oxygen vacancies' had VASP's energies for the supercells, and not our DFT code's. The cells weren't relaxed again in our DFT code, which would usually change the energies only slightly."}, "notes": ["Charges from +1 to −1 were calculated, in a supercell of 60 atoms whose images lie 10.5 Å apart. There, at one mean-value k-point, away from Γ, VASP relaxed eleven defect structures with PBEsol, and then, with r²SCAN, the best at each charge that the defect held. A relaxation stops, often at its first step in the second functional, once it is predicted to gain under 4 meV more in the first or 8 meV in the second, and that gain is counted. One that runs out of steps may have up to 50 meV left. The size correction (after Kumagai and Oba) uses a static permittivity of 30 to 48 by axis.", "Where La has a partly filled d or f shell, its levels are less sure, since r²SCAN misplaces such a shell.", "Only the nearest neighbours are listed, so longer bonds may be left out. In such a compound of Ta, HSE06's gap may be too wide as well as too narrow, and the levels' depths err with it. The edges' error also passes into the formation energies of charged states, and of those with a shallow or localised carrier.", "The remaining notes are on the crystal's structure and ground state.", "In a wide-gap oxide of Ti, V, Nb, Ta, Mo or W, the gap in r²SCAN is typically 0 to 15% below the measured edge of absorption, by our tests."], "caution": "Some of these results are doubtful; see the notes after them.", "structure": {"cell": {"a": 10.533, "b": 6.094, "c": 6.169, "beta": 125.14}, "sites": [["Ba", "4i", 0.2479, 0, 0.7412], ["La", "2a", 0, 0, 0], ["Ta", "2d", 0, 0.5, 0.5], ["O", "4i", 0.2738, 0, 0.2023], ["O", "8j", 0.0394, 0.269, 0.3145]], "relaxed_in": "r²SCAN", "starting_structure": "a calculated one from the Materials Project"}, "values": {"host_band_gap_eV": 5.1, "stable_charges": [1, 0], "further_charges_may_be_stable": true, "transition_levels": [{"charges": "+1/0", "above_valence_band_eV": null, "below_conduction_band_eV": null}], "formation_energy_with_fermi_level_at_valence_band_top_eV": {"+1": -3.34, "0": null}, "formation_energy_with_fermi_level_in_mid_gap_eV": -0.79, "growth_for_these_energies": {"favours_the_defect": "most", "chemical_potentials_from_elements_at_0_K_eV": {"La": -1.71, "Ba": -1.03}, "in_equilibrium_with": ["elemental Ta", "solid La₂O₃ from the Materials Project", "solid La₃TaO₇ from the Materials Project"]}, "opposite_growth": {"chemical_potentials_from_elements_at_0_K_eV": {"La": -7.87, "Ba": -4.42}, "in_equilibrium_with": ["O₂ gas at 1000 K and 1 bar", "solid Ba₄Ta₂O₉ from the Materials Project", "solid BaO from the Materials Project"], "adds_to_formation_energy_eV": 2.77}, "unpaired_electrons": {"+1": 0, "0": 1}}, "ground_state": {"method": "r²SCAN", "program": "our DFT code", "energy_above_hull_meV_per_atom": 0, "magnetic_order": "none"}, "notes_on_the_results": {"notes": ["Aligned by the mean electrostatic potential, HSE06's valence-band top lies 0.72 eV below r²SCAN's, and its conduction-band bottom 0.24 eV above r²SCAN's, whose gap is 4.14 eV with the supercell's settings. These values leave out spin–orbit coupling, which hardly changes the ground state's gap. Unless it is said below, a deep level stays put while those edges move, so its depth changes by that edge's shift.", "The formation energies and levels are from single points in our DFT code with r²SCAN, at the same k-point, on the structures that VASP relaxed: the perfect cell's and the defect's at charges of +1, 0 and −1, and also as the trapped electron distorts it. The elements' energies are our DFT code's too, as the chemical potentials are. The structures, the spins, the orbitals that decide which states count and the relaxation that follows a capture are VASP's. So are r²SCAN's own gap and band edges above.", "It isn't known whether the defect can turn negative.", "At a charge of +1, it has 9 O at 2.46 to 3.38 Å, where Ba had 9 O at 2.70 to 3.28 Å. At a charge of 0 the defect has the localised electron. 97% of its orbital is on one La. The La's 10 bonds to O, of 2.46 to 3.38 Å, change by between −0.15 and +0.29 Å.", "The following capture's numbers are only for information, and aren't settled, since the energy of one of its two charges isn't. At a charge of 0 the defect can capture a hole from the valence-band top, which frees 4.44 eV. The atoms then move, by 3.3 amu^½ Å in mass-weighted distance, and give 1.19 eV to phonons, so the emission peaks at 3.26 eV. Of that relaxation, 0.42 eV is the correction for the cell's size, mostly for the ions' polarisation beyond it. The motion and its forces are only those within the cell. By the forces that set off that motion, the phonons' mean energy is 42 meV, and so the Huang–Rhys factor is 28. That makes the band 0.52 eV wide at half its height in the cold, and 0.64 eV at 300 K. The two states' parabolas cross 2.2 eV up, which is the classical barrier to capture without light. Any error in HSE06's gap passes into these energies.", "At a charge of 0 the electron settles on La, whose empty 4f levels r²SCAN puts too low, so that charge's energy and levels aren't settled.", "These numbers aren't settled, and are only for information. With the Fermi level at the valence-band top, the formation energy came out at 1.10 eV at a charge of 0. A localised carrier's energy is from an orbital of the distorted cell without it, and moves with its band edge from r²SCAN to HSE06. Counted from the valence-band top, the runs put the level (+1/0) at 4.44 eV.", "With the Fermi level at the valence-band top, the formation energy is 7.23 eV at a charge of −1. By these runs that charge is never stable, and in a larger cell the defect may not keep it.", "O₂ is taken as no richer than at 1000 K and 1 bar, and all else is at 0 K. With the Fermi level less than 3.34 eV above the valence-band top its energy is below zero, so it would form until it had pushed the Fermi level back.", "Since r²SCAN puts La's 4f levels too low, the charge of 0 may not be stable at all."]}, "run_times": {"this_property": ["Our DFT code, r²SCAN single point (10 atoms, 60 k-points): 7 s on 4 vCPUs (AMD EPYC).", "Our DFT code, HSE06 single point with band energies (10 atoms, 3×3×3 k-mesh, bands at 8 k-points): 31 s on 16 vCPUs (AMD EPYC).", "Our DFT code, r²SCAN single point with band energies (10 atoms, 5×5×5 k-mesh, bands at 4 k-points): 15 s on 4 vCPUs (Intel Xeon).", "Our DFT code, r²SCAN DFPT Γ-point phonons, permittivity and Born charges with their ground state (10 atoms, 60 k-points, further k-points of its own for the field's response): 18 s on 16 vCPUs (AMD EPYC).", "pydefect, finite-size charge corrections, 19 runs: 2 to 5 s each on 4 vCPUs (Intel Xeon), summing to 44 s.", "Our DFT code, r²SCAN single point, 5 runs (60 atoms, 1 k-point): from 36 s (charged cell) to 86 s (spin-polarised) on 4 vCPUs (Intel Xeon), summing to 4.5 min.", "Our DFT code, r²SCAN single point with band energies (10 atoms, 5×5×5 k-mesh, bands at 16 k-points): 26 s on 4 vCPUs (Intel Xeon).", "Its runs, timed or not, include those on the perfect crystal, and any on an element, but not those behind its hull of competing phases."]}}